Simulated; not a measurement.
{"formula": "CaNiP4O12", "space_group": "C2/c", "property": "infrared spectrum", "method": {"name": "r²SCAN+U (U = 2.4 eV on Ni), from the harmonic vibrations at Γ and the Born charges, with those charges from Berry phases, and with the electronic permittivity in HSE06", "program": "dft", "known_error": "In our tests of r²SCAN on 200 measured infrared and Raman lines of 41 crystals, half of the frequencies were within 1.6% and nine in ten within 7%, soft ones worst, but no intensity was compared with a measurement; none of those tests was on a magnet."}, "notes": ["In our tests HSE06's electronic permittivity was 5% below the measured one in MnO, and 7 to 25% below PBEsol+U's in four oxides.", "By symmetry, the optical modes are 25Ag + 26Bg, seen in Raman spectra alone; and 27Au + 27Bu, seen in infrared spectra alone.", "Only a few kinds of bond are examined in naming a mode's motion, so it may also stretch others.", "The lines are at their harmonic, transverse frequencies. Stability away from Γ wasn't calculated. Intensities are areas, averaged over directions and for a mole of the formula as it's written. A relative one has the largest as 100, and is null where symmetry forbids the line. Brackets give the direction of the field that is absorbed. Only the main shares of the kinetic energy are given.", "The remaining notes are on the crystal's structure and ground state.", "In our tests on oxides of divalent Mn or Ni, the gap in r²SCAN with a U was mostly too narrow, by up to 1.8 eV.", "r²SCAN+U can choose the wrong magnetic order, or give one to a crystal that really has none."], "caution": "Some of these results are doubtful; see the notes after them.", "structure": {"cell": {"a": 12.15, "b": 8.711, "c": 9.785, "beta": 118.21}, "sites": [["Ca", "4e", 0, 0.5509, 0.25], ["Ni", "4c", 0.25, 0.25, 0], ["P", "8f", 0.0024, 0.2195, 0.4704], ["P", "8f", 0.1919, 0.0017, 0.6975], ["O", "8f", 0.0393, 0.3609, 0.4209], ["O", "8f", 0.0583, 0.2346, 0.9266], ["O", "8f", 0.0863, 0.1188, 0.1789], ["O", "8f", 0.1227, 0.1121, 0.5512], ["O", "8f", 0.2119, 0.4163, 0.8289], ["O", "8f", 0.2356, 0.0849, 0.845]], "relaxed_in": "r²SCAN+U (U = 2.4 eV on Ni)", "starting_structure": "a calculated one from the Materials Project"}, "values": {"infrared_active_lines": 54, "strongest_line_cm-1": 1280, "its_intensity_km_per_mol": 1633, "total_intensity_km_per_mol": 12538, "highest_polar_longitudinal_frequency_cm-1": 1351, "lines": [{"frequency_cm-1": 69, "symmetry": "Bg", "relative_intensity": null, "raman_active": true, "kinetic_energy": "O 78%", "motion": "bends P₄O₁₂ groups"}, {"frequency_cm-1": 76, "symmetry": "Ag", "relative_intensity": null, "raman_active": true, "kinetic_energy": "O 95%", "motion": "bends P₄O₁₂ groups"}, {"frequency_cm-1": 84, "symmetry": "Ag", "relative_intensity": null, "raman_active": true, "kinetic_energy": "O 70%, P 28%", "motion": "turns P₄O₁₂ groups"}, {"frequency_cm-1": 85, "symmetry": "Bu (⊥ b)", "relative_intensity": 0, "raman_active": false, "kinetic_energy": "O 74%, P 24%", "motion": "bends P₄O₁₂ groups"}, {"frequency_cm-1": 98, "symmetry": "Bg", "relative_intensity": null, "raman_active": true, "kinetic_energy": "O 80%, P 18%", "motion": "turns P₄O₁₂ groups"}, {"frequency_cm-1": 101, "symmetry": "Au (∥ b)", "relative_intensity": 0, "raman_active": false, "kinetic_energy": "O 60%, P 20%, Ni 20%"}, {"frequency_cm-1": 113, "symmetry": "Au (∥ b)", "relative_intensity": 0, "raman_active": false, "kinetic_energy": "O 68%, P 26%"}, {"frequency_cm-1": 122, "symmetry": "Bg", "relative_intensity": null, "raman_active": true, "kinetic_energy": "O 60%, P 25%", "motion": "turns P₄O₁₂ groups"}, {"frequency_cm-1": 131, "symmetry": "Au (∥ b)", "relative_intensity": 0, "raman_active": false, "kinetic_energy": "O 58%, P 25%, Ni 16%"}, {"frequency_cm-1": 138, "symmetry": "Bu (⊥ b)", "relative_intensity": 0, "raman_active": false, "kinetic_energy": "O 58%, Ni 19%"}, {"frequency_cm-1": 139, "symmetry": "Bg", "relative_intensity": null, "raman_active": true, "kinetic_energy": "O 69%, P 19%", "motion": "bends P₄O₁₂ groups"}, {"frequency_cm-1": 140, "symmetry": "Ag", "relative_intensity": null, "raman_active": true, "kinetic_energy": "O 65%, P 25%", "motion": "turns P₄O₁₂ groups"}, {"frequency_cm-1": 156, "symmetry": "Bu (⊥ b)", "relative_intensity": 1, "raman_active": false, "kinetic_energy": "O 45%, Ni 35%"}, {"frequency_cm-1": 169, "symmetry": "Ag", "relative_intensity": null, "raman_active": true, "kinetic_energy": "O 68%, P 24%"}, {"frequency_cm-1": 170, "symmetry": "Bu (⊥ b)", "relative_intensity": 4, "raman_active": false, "kinetic_energy": "O 72%", "motion": "bends P₄O₁₂ groups"}, {"frequency_cm-1": 171, "symmetry": "Au (∥ b)", "relative_intensity": 0, "raman_active": false, "kinetic_energy": "O 57%, Ni 23%, P 15%"}, {"frequency_cm-1": 174, "symmetry": "Bg", "relative_intensity": null, "raman_active": true, "kinetic_energy": "O 54%, P 25%, Ca 21%"}, {"frequency_cm-1": 181, "symmetry": "Bu (⊥ b)", "relative_intensity": 1, "raman_active": false, "kinetic_energy": "Ni 45%, Ca 32%, O 16%"}, {"frequency_cm-1": 183, "symmetry": "Au (∥ b)", "relative_intensity": 0, "raman_active": false, "kinetic_energy": "Ni 51%, O 25%, Ca 19%"}, {"frequency_cm-1": 190, "symmetry": "Bg", "relative_intensity": null, "raman_active": true, "kinetic_energy": "O 61%, Ca 25%", "motion": "bends P₄O₁₂ groups"}, {"frequency_cm-1": 209, "symmetry": "Ag", "relative_intensity": null, "raman_active": true, "kinetic_energy": "O 75%, P 23%", "motion": "bends P₄O₁₂ groups"}, {"frequency_cm-1": 211, "symmetry": "Au (∥ b)", "relative_intensity": 0, "raman_active": false, "kinetic_energy": "Ni 50%, O 47%"}, {"frequency_cm-1": 218, "symmetry": "Bu (⊥ b)", "relative_intensity": 2, "raman_active": false, "kinetic_energy": "Ni 66%, O 21%"}, {"frequency_cm-1": 219, "symmetry": "Ag", "relative_intensity": null, "raman_active": true, "kinetic_energy": "O 83%, P 16%", "motion": "bends P₄O₁₂ groups"}, {"frequency_cm-1": 221, "symmetry": "Ag", "relative_intensity": null, "raman_active": true, "kinetic_energy": "Ca 52%, O 38%"}, {"frequency_cm-1": 224, "symmetry": "Au (∥ b)", "relative_intensity": 1, "raman_active": false, "kinetic_energy": "O 51%, Ni 40%"}, {"frequency_cm-1": 227, "symmetry": "Bg", "relative_intensity": null, "raman_active": true, "kinetic_energy": "O 63%, Ca 31%"}, {"frequency_cm-1": 239, "symmetry": "Bu (⊥ b)", "relative_intensity": 5, "raman_active": false, "kinetic_energy": "O 49%, Ca 32%"}, {"frequency_cm-1": 254, "symmetry": "Au (∥ b)", "relative_intensity": 7, "raman_active": false, "kinetic_energy": "O 60%, Ni 21%"}, {"frequency_cm-1": 255, "symmetry": "Bg", "relative_intensity": null, "raman_active": true, "kinetic_energy": "O 53%, Ca 34%", "motion": "bends P₄O₁₂ groups"}, {"frequency_cm-1": 256, "symmetry": "Bu (⊥ b)", "relative_intensity": 21, "raman_active": false, "kinetic_energy": "O 36%, Ni 36%, Ca 25%"}, {"frequency_cm-1": 261, "symmetry": "Bu (⊥ b)", "relative_intensity": 10, "raman_active": false, "kinetic_energy": "O 53%, Ni 25%, Ca 15%"}, {"frequency_cm-1": 276, "symmetry": "Au (∥ b)", "relative_intensity": 8, "raman_active": false, "kinetic_energy": "O 40%, Ni 28%, Ca 28%"}, {"frequency_cm-1": 282, "symmetry": "Bg", "relative_intensity": null, "raman_active": true, "kinetic_energy": "O 79%", "motion": "bends P₄O₁₂ groups"}, {"frequency_cm-1": 291, "symmetry": "Bu (⊥ b)", "relative_intensity": 1, "raman_active": false, "kinetic_energy": "O 84%", "motion": "bends P₄O₁₂ groups"}, {"frequency_cm-1": 294, "symmetry": "Ag", "relative_intensity": null, "raman_active": true, "kinetic_energy": "O 78%", "motion": "bends P₄O₁₂ groups"}, {"frequency_cm-1": 299, "symmetry": "Au (∥ b)", "relative_intensity": 0, "raman_active": false, "kinetic_energy": "O 85%", "motion": "bends P₄O₁₂ groups"}, {"frequency_cm-1": 312, "symmetry": "Bu (⊥ b)", "relative_intensity": 2, "raman_active": false, "kinetic_energy": "O 81%", "motion": "bends P₄O₁₂ groups"}, {"frequency_cm-1": 319, "symmetry": "Au (∥ b)", "relative_intensity": 15, "raman_active": false, "kinetic_energy": "O 80%", "motion": "bends P₄O₁₂ groups"}, {"frequency_cm-1": 320, "symmetry": "Bg", "relative_intensity": null, "raman_active": true, "kinetic_energy": "O 72%, P 18%", "motion": "bends P₄O₁₂ groups"}, {"frequency_cm-1": 328, "symmetry": "Ag", "relative_intensity": null, "raman_active": true, "kinetic_energy": "O 83%", "motion": "bends P₄O₁₂ groups"}, {"frequency_cm-1": 334, "symmetry": "Bu (⊥ b)", "relative_intensity": 0, "raman_active": false, "kinetic_energy": "O 90%", "motion": "bends P₄O₁₂ groups"}, {"frequency_cm-1": 335, "symmetry": "Au (∥ b)", "relative_intensity": 0, "raman_active": false, "kinetic_energy": "O 88%", "motion": "bends P₄O₁₂ groups"}, {"frequency_cm-1": 339, "symmetry": "Ag", "relative_intensity": null, "raman_active": true, "kinetic_energy": "O 92%", "motion": "bends P₄O₁₂ groups"}, {"frequency_cm-1": 342, "symmetry": "Bg", "relative_intensity": null, "raman_active": true, "kinetic_energy": "O 75%", "motion": "bends P₄O₁₂ groups"}, {"frequency_cm-1": 371, "symmetry": "Bu (⊥ b)", "relative_intensity": 1, "raman_active": false, "kinetic_energy": "O 80%", "motion": "bends P₄O₁₂ groups"}, {"frequency_cm-1": 376, "symmetry": "Au (∥ b)", "relative_intensity": 3, "raman_active": false, "kinetic_energy": "O 80%", "motion": "bends P₄O₁₂ groups"}, {"frequency_cm-1": 377, "symmetry": "Ag", "relative_intensity": null, "raman_active": true, "kinetic_energy": "O 76%, P 23%", "motion": "bends P₄O₁₂ groups"}, {"frequency_cm-1": 382, "symmetry": "Bg", "relative_intensity": null, "raman_active": true, "kinetic_energy": "O 75%, P 20%", "motion": "bends P₄O₁₂ groups"}, {"frequency_cm-1": 397, "symmetry": "Bu (⊥ b)", "relative_intensity": 0, "raman_active": false, "kinetic_energy": "O 87%", "motion": "bends P₄O₁₂ groups"}, {"frequency_cm-1": 402, "symmetry": "Ag", "relative_intensity": null, "raman_active": true, "kinetic_energy": "O 70%, P 23%", "motion": "bends P₄O₁₂ groups"}, {"frequency_cm-1": 404, "symmetry": "Au (∥ b)", "relative_intensity": 1, "raman_active": false, "kinetic_energy": "O 90%", "motion": "bends P₄O₁₂ groups"}, {"frequency_cm-1": 409, "symmetry": "Bg", "relative_intensity": null, "raman_active": true, "kinetic_energy": "O 73%, P 26%", "motion": "bends P₄O₁₂ groups"}, {"frequency_cm-1": 422, "symmetry": "Bg", "relative_intensity": null, "raman_active": true, "kinetic_energy": "O 93%", "motion": "bends P₄O₁₂ groups"}, {"frequency_cm-1": 433, "symmetry": "Ag", "relative_intensity": null, "raman_active": true, "kinetic_energy": "O 91%", "motion": "bends P₄O₁₂ groups"}, {"frequency_cm-1": 447, "symmetry": "Ag", "relative_intensity": null, "raman_active": true, "kinetic_energy": "O 58%, P 42%", "motion": "bends P₄O₁₂ groups"}, {"frequency_cm-1": 450, "symmetry": "Bg", "relative_intensity": null, "raman_active": true, "kinetic_energy": "O 57%, P 42%", "motion": "bends P₄O₁₂ groups"}, {"frequency_cm-1": 458, "symmetry": "Au (∥ b)", "relative_intensity": 4, "raman_active": false, "kinetic_energy": "O 57%, P 42%", "motion": "bends P₄O₁₂ groups"}, {"frequency_cm-1": 461, "symmetry": "Bu (⊥ b)", "relative_intensity": 0, "raman_active": false, "kinetic_energy": "O 54%, P 40%", "motion": "bends P₄O₁₂ groups"}, {"frequency_cm-1": 498, "symmetry": "Bu (⊥ b)", "relative_intensity": 32, "raman_active": false, "kinetic_energy": "O 71%, P 28%", "motion": "bends P₄O₁₂ groups"}, {"frequency_cm-1": 507, "symmetry": "Ag", "relative_intensity": null, "raman_active": true, "kinetic_energy": "O 73%, P 26%", "motion": "bends P₄O₁₂ groups"}, {"frequency_cm-1": 507, "symmetry": "Au (∥ b)", "relative_intensity": 24, "raman_active": false, "kinetic_energy": "O 71%, P 27%", "motion": "bends P₄O₁₂ groups"}, {"frequency_cm-1": 521, "symmetry": "Bu (⊥ b)", "relative_intensity": 26, "raman_active": false, "kinetic_energy": "O 69%, P 28%", "motion": "bends P₄O₁₂ groups"}, {"frequency_cm-1": 531, "symmetry": "Au (∥ b)", "relative_intensity": 11, "raman_active": false, "kinetic_energy": "O 79%, P 20%", "motion": "bends P₄O₁₂ groups"}, {"frequency_cm-1": 533, "symmetry": "Bg", "relative_intensity": null, "raman_active": true, "kinetic_energy": "O 74%, P 24%", "motion": "bends P₄O₁₂ groups"}, {"frequency_cm-1": 538, "symmetry": "Bu (⊥ b)", "relative_intensity": 1, "raman_active": false, "kinetic_energy": "O 80%, P 18%", "motion": "bends P₄O₁₂ groups"}, {"frequency_cm-1": 551, "symmetry": "Au (∥ b)", "relative_intensity": 3, "raman_active": false, "kinetic_energy": "O 73%, P 23%", "motion": "bends P₄O₁₂ groups"}, {"frequency_cm-1": 561, "symmetry": "Bg", "relative_intensity": null, "raman_active": true, "kinetic_energy": "O 82%, P 17%", "motion": "bends P₄O₁₂ groups"}, {"frequency_cm-1": 562, "symmetry": "Ag", "relative_intensity": null, "raman_active": true, "kinetic_energy": "O 81%, P 19%", "motion": "bends P₄O₁₂ groups"}, {"frequency_cm-1": 584, "symmetry": "Au (∥ b)", "relative_intensity": 1, "raman_active": false, "kinetic_energy": "O 69%, P 30%", "motion": "bends P₄O₁₂ groups"}, {"frequency_cm-1": 587, "symmetry": "Bu (⊥ b)", "relative_intensity": 1, "raman_active": false, "kinetic_energy": "O 70%, P 28%", "motion": "bends P₄O₁₂ groups"}, {"frequency_cm-1": 612, "symmetry": "Bg", "relative_intensity": null, "raman_active": true, "kinetic_energy": "O 80%, P 19%", "motion": "bends P₄O₁₂ groups"}, {"frequency_cm-1": 617, "symmetry": "Ag", "relative_intensity": null, "raman_active": true, "kinetic_energy": "O 80%, P 18%", "motion": "bends P₄O₁₂ groups"}, {"frequency_cm-1": 664, "symmetry": "Bg", "relative_intensity": null, "raman_active": true, "kinetic_energy": "O 55%, P 44%", "motion": "stretches P–O symmetrically"}, {"frequency_cm-1": 679, "symmetry": "Ag", "relative_intensity": null, "raman_active": true, "kinetic_energy": "O 54%, P 46%", "motion": "stretches P–O symmetrically"}, {"frequency_cm-1": 704, "symmetry": "Au (∥ b)", "relative_intensity": 0, "raman_active": false, "kinetic_energy": "P 63%, O 37%", "motion": "stretches P–O"}, {"frequency_cm-1": 708, "symmetry": "Bu (⊥ b)", "relative_intensity": 7, "raman_active": false, "kinetic_energy": "P 60%, O 39%", "motion": "stretches P–O"}, {"frequency_cm-1": 741, "symmetry": "Bu (⊥ b)", "relative_intensity": 22, "raman_active": false, "kinetic_energy": "O 51%, P 49%", "motion": "stretches P–O"}, {"frequency_cm-1": 762, "symmetry": "Au (∥ b)", "relative_intensity": 2, "raman_active": false, "kinetic_energy": "O 57%, P 43%", "motion": "stretches P–O"}, {"frequency_cm-1": 793, "symmetry": "Ag", "relative_intensity": null, "raman_active": true, "kinetic_energy": "P 68%, O 32%", "motion": "stretches P–O"}, {"frequency_cm-1": 812, "symmetry": "Bg", "relative_intensity": null, "raman_active": true, "kinetic_energy": "P 71%, O 29%", "motion": "stretches P–O"}, {"frequency_cm-1": 896, "symmetry": "Bg", "relative_intensity": null, "raman_active": true, "kinetic_energy": "O 87%", "motion": "stretches P–O antisymmetrically"}, {"frequency_cm-1": 896, "symmetry": "Ag", "relative_intensity": null, "raman_active": true, "kinetic_energy": "O 87%", "motion": "stretches P–O antisymmetrically"}, {"frequency_cm-1": 975, "symmetry": "Bu (⊥ b)", "relative_intensity": 93, "raman_active": false, "kinetic_energy": "O 78%, P 22%", "motion": "stretches P–O"}, {"frequency_cm-1": 987, "symmetry": "Au (∥ b)", "relative_intensity": 29, "raman_active": false, "kinetic_energy": "O 77%, P 23%", "motion": "stretches P–O"}, {"frequency_cm-1": 1028, "symmetry": "Bu (⊥ b)", "relative_intensity": 75, "raman_active": false, "kinetic_energy": "O 76%, P 24%", "motion": "stretches P–O"}, {"frequency_cm-1": 1033, "symmetry": "Au (∥ b)", "relative_intensity": 92, "raman_active": false, "kinetic_energy": "O 75%, P 25%", "motion": "stretches P–O"}, {"frequency_cm-1": 1048, "symmetry": "Ag", "relative_intensity": null, "raman_active": true, "kinetic_energy": "O 69%, P 31%", "motion": "stretches P–O"}, {"frequency_cm-1": 1048, "symmetry": "Bg", "relative_intensity": null, "raman_active": true, "kinetic_energy": "O 72%, P 28%", "motion": "stretches P–O"}, {"frequency_cm-1": 1060, "symmetry": "Ag", "relative_intensity": null, "raman_active": true, "kinetic_energy": "O 98%", "motion": "stretches P–O"}, {"frequency_cm-1": 1066, "symmetry": "Bg", "relative_intensity": null, "raman_active": true, "kinetic_energy": "O 92%", "motion": "stretches P–O"}, {"frequency_cm-1": 1090, "symmetry": "Bu (⊥ b)", "relative_intensity": 45, "raman_active": false, "kinetic_energy": "O 77%, P 23%", "motion": "stretches P–O"}, {"frequency_cm-1": 1099, "symmetry": "Au (∥ b)", "relative_intensity": 0, "raman_active": false, "kinetic_energy": "O 75%, P 25%", "motion": "stretches P–O"}, {"frequency_cm-1": 1102, "symmetry": "Bu (⊥ b)", "relative_intensity": 17, "raman_active": false, "kinetic_energy": "O 76%, P 24%", "motion": "stretches P–O"}, {"frequency_cm-1": 1115, "symmetry": "Au (∥ b)", "relative_intensity": 0, "raman_active": false, "kinetic_energy": "O 78%, P 22%", "motion": "stretches P–O"}, {"frequency_cm-1": 1131, "symmetry": "Bg", "relative_intensity": null, "raman_active": true, "kinetic_energy": "O 69%, P 31%", "motion": "stretches P–O"}, {"frequency_cm-1": 1150, "symmetry": "Ag", "relative_intensity": null, "raman_active": true, "kinetic_energy": "O 65%, P 35%", "motion": "stretches P–O"}, {"frequency_cm-1": 1265, "symmetry": "Bu (⊥ b)", "relative_intensity": 17, "raman_active": false, "kinetic_energy": "O 60%, P 40%", "motion": "stretches P–O antisymmetrically"}, {"frequency_cm-1": 1271, "symmetry": "Ag", "relative_intensity": null, "raman_active": true, "kinetic_energy": "O 61%, P 39%", "motion": "stretches P–O"}, {"frequency_cm-1": 1277, "symmetry": "Bg", "relative_intensity": null, "raman_active": true, "kinetic_energy": "O 59%, P 41%", "motion": "stretches P–O antisymmetrically"}, {"frequency_cm-1": 1278, "symmetry": "Au (∥ b)", "relative_intensity": 21, "raman_active": false, "kinetic_energy": "O 59%, P 41%", "motion": "stretches P–O antisymmetrically"}, {"frequency_cm-1": 1280, "symmetry": "Bu (⊥ b)", "relative_intensity": 100, "raman_active": false, "kinetic_energy": "O 59%, P 41%", "motion": "stretches P–O antisymmetrically"}, {"frequency_cm-1": 1299, "symmetry": "Au (∥ b)", "relative_intensity": 54, "raman_active": false, "kinetic_energy": "O 60%, P 40%", "motion": "stretches P–O antisymmetrically"}, {"frequency_cm-1": 1299, "symmetry": "Ag", "relative_intensity": null, "raman_active": true, "kinetic_energy": "O 58%, P 42%", "motion": "stretches P–O"}, {"frequency_cm-1": 1332, "symmetry": "Bg", "relative_intensity": null, "raman_active": true, "kinetic_energy": "O 59%, P 41%", "motion": "stretches P–O antisymmetrically"}]}, "ground_state": {"method": "r²SCAN+U", "program": "dft", "energy_above_hull_meV_per_atom": 2, "magnetic_order": "antiferromagnetic"}, "notes_on_the_results": {"notes": ["The second strongest line, at 975 cm⁻¹, is 93% as strong as the strongest, so a small error could make them change places.", "The Born charges, as means over directions and each element's atoms, are 2.60 for Ca, 2.27 for Ni, 3.56 for P and −1.59 for O. A line's dipole needn't follow from the mean Born charges, since their principal values run from −3.28 to −0.88 for O."]}, "run_times": {"this_property": ["r²SCAN+U finite-difference Γ-point phonons with their ground state (36 atoms, 3×3×3 k-mesh, spin-polarised): 41 min on 16 vCPUs (Intel Xeon).", "r²SCAN+U single point with Berry-phase polarisation, 55 runs (36 atoms, 3×3×3 k-mesh, spin-polarised): 14 to 99 s each on 16 vCPUs, summing to 37 min.", "HSE06 single point (36 atoms, 9 k-points, spin-polarised): 1.7 min on 16 vCPUs (Intel Xeon).", "HSE06 DFPT permittivity and Born charges with their ground state (36 atoms, 9 k-points, further k-points of its own for the field's response, spin-polarised): 8.7 min on 32 vCPUs (Intel Xeon).", "Together these used 26 vCPU-hours."]}}